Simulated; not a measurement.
{"formula": "HfRh6Zn5", "space_group": "Cmmm", "property": "optical response and colour of a metal", "method": {"name": "r²SCAN", "program": "dft", "known_error": "In our tests on 21 metals, its reflectance near 633 nm missed the measured one by 4 percentage points in the median, but by 19 to 28 in copper, TiN and AuAl₂, and in an earlier test by 38 in VN."}, "notes": ["The spectrum is that of independent particles, without local fields or spin–orbit coupling. The free electrons' damping isn't calculated, but taken as 0.1 eV. The transitions between bands are smeared by 0.1 eV, and their lifetimes, which would smooth peaks and dips, are left out.", "A reflectance is a flat surface's at normal incidence, and the colour is that of its mirror reflection in daylight. They and ε are means over polarisations. The film is free-standing and has that mean ε, and the sunlight is AM1.5G. The sphere is far smaller than the wavelength, and a value for a range is a mean over photon energy.", "The lowest plasmon is taken as the first energy at which ε₁ rises through zero with an ε₂ under 2, or under 5 if that zero is sharp. The strongest peak of energy loss can lie far higher. Over 8 eV ε₁ often grazes zero, so the plasmon can be many eV wide, and another zero could have counted. Its energy hasn't been tested against measurement."], "values": {"unscreened_plasma_energy_of_free_electrons_eV": 4.76, "least_unscreened_plasma_energy_over_polarisations_eV": 4.3, "polarisation_of_plasmon_and_onset": "along a", "lowest_plasmon_eV": 13.95, "interband_onset_eV": null, "reflectance_percent": {"450 nm": 48, "550 nm": 50, "633 nm": 51, "650 nm": 51}, "permittivity_at_633_nm": {"ε1": 0.65, "ε2": 17}, "interband_ε2": {"0.5 eV": 76, "0.75 eV": 34, "1 eV": 25, "1.25 eV": 20, "1.5 eV": 19, "2 eV": 17, "3 eV": 14, "5 eV": 8.5}, "colour_CIELAB": {"L*": 76, "a*": 0, "b*": 1, "C*": 1}, "sunlight_absorbed_by_an_opaque_piece_percent": 42, "daylight_through_a_10_nm_film_percent": 26, "width_of_hyperbolic_range_eV": 0.0, "absorption_of_a_small_sphere_in_water_um2_per_um3": {"400 to 700 nm": 16, "700 to 1350 nm": 6.7}, "mean_interband_ε2_from_800_to_2500_nm": 30}, "structure": {"cell": {"a": 4.291, "b": 12.8, "c": 6.063}, "sites": [["Hf", "2a", 0, 0, 0], ["Rh", "4l", 0, 0.5, 0.2588], ["Rh", "8n", 0, 0.1696, 0.2541], ["Zn", "2d", 0, 0, 0.5], ["Zn", "4i", 0, 0.3332, 0], ["Zn", "4j", 0, 0.3344, 0.5]], "relaxed_in": "r²SCAN", "starting_structure": "a calculated one from the Alexandria database"}, "ground_state": {"method": "r²SCAN", "program": "dft", "energy_above_hull_meV_per_atom": 0, "magnetic_order": "none"}, "notes_on_the_results": {"notes": ["The free electrons' plasma energy is 4.76 eV (5.5 along a, 4.4 along b and 4.3 along c). The plasmon is given for light polarised along a, where the crystal conducts best. That polarisation's ε₁ first rises through zero at 1.74 eV, but with an ε₂ of 19 that is too damped to count as a plasmon. The lowest zero that is sharp, or has little loss, is the plasmon at 13.95 eV.", "For light polarised along a, the ε₂ of the transitions between bands is already over 1 at 0.3 eV, the lowest energy that is looked at, so no onset is given. A clear window, in which it stays under 1 just above the plasmon, is looked for only where the plasmon lies under 5 eV.", "At 633 nm, depending on the polarisation, it reflects 52% along a, 52% along b and 48% along c, a contrast of 4 points.", "The absorption of a small sphere of it in water has no strong, clear peak between 0.5 and 5 eV, but rises to 50 μm² per μm³ by 5 eV. The sphere's plasmon needs ε₁ near −3.5 and a small ε₂.", "From 3.97 eV to 5.53 eV, ε₁ is negative for one polarisation and positive for another, and that is the widest of several such stretches. But to count as hyperbolic it has to be larger in size than ε₂ in both, and no such range is 0.05 eV wide. Within that stretch it comes nearest at 5.22 eV, where ε is −0.78 + 7.8i along a, 1.0 + 9.8i along b and 0.64 + 8.5i along c."]}, "run_times": {"this_property": ["r²SCAN single point with independent-particle optics (12 atoms, 360 k-points, 180-point k-mesh for the optics, 183 bands, k·p interpolation between the k-points): 3.6 min on 4 vCPUs (AMD EPYC)."]}}